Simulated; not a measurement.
{"formula": "Hf2PdAl3", "space_group": "P6_3/mmc", "property": "Bader charges", "method": {"name": "r²SCAN, with Bader's analysis of the density", "program": "our DFT code", "known_error": "In our tests on over 100 crystals, our DFT code's and VASP's mean charges of an element differed by 0.01 e in the median, and by about 0.3 e at most, in perchlorates, where our DFT code's match a calculation with all the electrons."}, "notes": ["A Bader charge is not an oxidation state: in a salt it's usually smaller, and in an alloy it also counts how the atoms share the space.", "Our own script averages the atoms' charges, and gives any maximum of the density on a bond between two like atoms of a non-metal or metalloid to those atoms.", "The values leave out spin–orbit coupling."], "caution": "Some of these results are doubtful; see the notes after them.", "values": {"mean_charges_e": null}, "structure": {"cell": {"a": 5.304, "c": 8.315}, "sites": [["Hf", "4f", "1/3", "2/3", 0.0672], ["Pd", "2a", 0, 0, 0], ["Al", "6h", 0.8304, 0.6608, 0.25]], "relaxed_in": "r²SCAN", "starting_structure": "a calculated one from the Materials Project"}, "ground_state": {"method": "r²SCAN", "program": "our DFT code", "energy_above_hull_meV_per_atom": 0, "magnetic_order": "ferromagnetic", "kind_of_order_is_decided_in_this_method": false}, "notes_on_the_results": {"notes": ["A run for this analysis departs from the ground state's: a moment differs by 0.64 μB. So one of the two isn't converged, or they are in different states. For that reason its figures, which follow, don't count as the crystal's values.", "Bader charges, in e, as each element's mean: Hf +1.10, Pd −2.96 and Al +0.26.", "The atoms' regions have mean volumes, in Å³, of: Hf 16.6, Pd 27.1 and Al 13.7.", "The remaining notes are on the crystal's structure and ground state.", "The magnetic order is undecided, since the lowest states are too close to rank with confidence. DFT often gives a metal weak moments that the real one lacks, so this one's may not be real."]}, "run_times": {"this_property": ["Our DFT code, r²SCAN single point with Bader charges, 2 runs (12 atoms, 600 k-points, spin-polarised): 42 to 50 s each on 16 vCPUs (AMD EPYC)."]}}